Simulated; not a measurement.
{"formula": "Sn5Se7", "space_group": "C2/m", "property": "Seebeck coefficient against doping and temperature", "of": {"carriers": "holes"}, "method": {"name": "Boltzmann equation at a constant relaxation time, on r²SCAN's bands with spin–orbit coupling and without rVV10", "program": "The DFT code and BoltzTraP2 26.3.1", "known_error": "In our tests on six undoped semimetals at 300 K, it had the wrong sign in four, and missed the measured coefficients by 9 to 177 μV/K. In later tests with the DFT code on ScAs and WSi₂, whose bands overlap by over 1 eV, it had the right signs, and missed their small coefficients by up to 7 μV/K. Our only test on a doped crystal whose bands overlap by over 0.1 eV in r²SCAN was Cu₃SbSe₄, which is really a semiconductor, and there it missed measured coefficients by up to 340 μV/K. Our checks add no k-points between the lines that a note describes, so a value can occasionally be off by several times what they show, above all where many bands cross near an edge, as in a supercell."}, "notes": ["Each mass is that of one parabolic band with as many holes and the same conductivity or Seebeck coefficient. Those are of the holes alone, and count the undoped crystal's own among them.", "While one sign of carrier conducts, the coefficient depends on how the relaxation time changes with energy, and not on its length. The second set of values has scattering in proportion to the density of states, which in doped crystals missed measurements by more, nearly always falling short, and sometimes had the wrong sign. Among undoped semimetals it had the measured sign in CoSi, NbP, NbAs, TaAs and ScAs, but on r²SCAN's bands not in Fe₂VAl.", "The highest power factor is sought among the dopings of 10¹⁷ to 10²¹ per cm³ that give the coefficient the carriers' own sign, and leave the Fermi level within 0.5 eV of the overlap.", "Doping only moves the Fermi level in the static crystal's bands, which is crude at 10²¹ per cm³. Phonon drag and polarons are left out, and whether the crystal can be so doped or so heated isn't calculated."], "caution": "Some of these results are doubtful; see the notes after them.", "structure": {"cell": {"a": 13.222, "b": 4.012, "c": 12.471, "beta": 104.15}, "sites": [["Sn", "2a", 0, 0, 0], ["Sn", "4i", 0.1245, 0, 0.4388], ["Sn", "4i", 0.3349, 0, 0.1815], ["Se", "2d", 0, 0.5, 0.5], ["Se", "4i", 0.0131, 0, 0.7879], ["Se", "4i", 0.2697, 0, 0.6378], ["Se", "4i", 0.3523, 0, 0.9609]], "relaxed_in": "r²SCAN+rVV10", "starting_structure": "a calculated one from the Alexandria database"}, "values": {"net_doping_per_cm3": [1e+18, 1e+19, 1e+20, 1e+21], "seebeck_coefficient_microvolt_per_K": {"300 K": [-6, -5, 0, 17], "600 K": [0, 1, 6, 23], "900 K": [3, 4, 7, 19]}, "seebeck_coefficient_with_scattering_by_density_of_states_microvolt_per_K": {"300 K": [22, 22, 20, null], "600 K": [34, 33, 32, null], "900 K": [42, 42, 41, null]}, "seebeck_coefficient_by_axis_microvolt_per_K": {"best conducting": {"300 K": [4, 4, 9, 17], "600 K": [19, 20, 23, 25], "900 K": [26, 26, 28, 25]}, "second": {"300 K": [null, null, null, null], "600 K": [null, null, null, null], "900 K": [null, null, null, null]}, "third": {"300 K": [null, null, null, null], "600 K": [null, null, null, null], "900 K": [null, null, null, null]}}, "conductivity_over_relaxation_time_1e18_per_ohm_m_s": {"300 K": [null, null, null, null], "600 K": [null, null, null, null], "900 K": [null, null, null, null]}, "conductivity_over_relaxation_time_by_axis_1e18_per_ohm_m_s": {"best conducting": {"300 K": [96, 96, 97, 160], "600 K": [110, 110, 110, 150], "900 K": [120, 120, 120, 150]}, "second": {"300 K": [null, null, null, null], "600 K": [null, null, null, null], "900 K": [null, null, null, null]}, "third": {"300 K": [null, null, null, null], "600 K": [null, null, null, null], "900 K": [null, null, null, null]}}, "undoped_seebeck_coefficient_microvolt_per_K": {"300 K": -6, "600 K": 0, "900 K": 3}, "undoped_seebeck_coefficient_with_scattering_by_density_of_states_microvolt_per_K": {"300 K": 22, "600 K": 34, "900 K": 42}, "undoped_seebeck_coefficient_by_axis_microvolt_per_K": {"best conducting": {"300 K": 4, "600 K": 19, "900 K": 26}, "second": {"300 K": null, "600 K": null, "900 K": null}, "third": {"300 K": null, "600 K": null, "900 K": null}}, "undoped_conductivity_over_relaxation_time_1e18_per_ohm_m_s": {"300 K": null, "600 K": null, "900 K": null}, "undoped_conductivity_over_relaxation_time_by_axis_1e18_per_ohm_m_s": {"best conducting": {"300 K": 96, "600 K": 110, "900 K": 120}, "second": {"300 K": null, "600 K": null, "900 K": null}, "third": {"300 K": null, "600 K": null, "900 K": null}}, "undoped_carriers_of_each_sign_per_cm3": {"300 K": 2.1e+20, "600 K": 3.1e+20, "900 K": 4.5e+20}, "fermi_level_below_the_valence_band_top_eV": {"300 K": [0.15, 0.15, 0.16, 0.31], "600 K": [0.16, 0.16, 0.17, 0.31], "900 K": [0.17, 0.18, 0.19, 0.32]}, "conductivity_mass_in_electron_masses": {"300 K": [null, null, null, null], "600 K": [null, null, null, null], "900 K": [null, null, null, null]}, "seebeck_mass_in_electron_masses": {"300 K": [null, null, null, null], "600 K": [0.76, 0.76, 0.76, 0.59], "900 K": [0.73, 0.73, 0.72, 0.55]}, "highest_power_factor_over_relaxation_time_1e10_W_per_m_K2_s": {"300 K": null, "600 K": null, "900 K": null}, "doping_at_that_power_factor_per_cm3": {"300 K": null, "600 K": null, "900 K": null}, "seebeck_coefficient_at_that_power_factor_microvolt_per_K": {"300 K": null, "600 K": null, "900 K": null}, "overlap_of_these_bands_eV": 0.24}, "ground_state": {"method": "r²SCAN+rVV10", "program": "dft", "energy_above_hull_meV_per_atom": 28, "magnetic_order": "none"}, "notes_on_the_results": {"notes": ["The undoped crystal's own electrons and holes change the coefficient by 10 μV/K or more up to 10²⁰ per cm³ at 300 K, up to 10²¹ at 600 K and up to 10²¹ at 900 K, and the second set's often at heavier doping and lower temperature too. Those values, of which some even have their sign reversed, hang on the overlap, and on giving electrons and holes the same relaxation time. r²SCAN can close a real gap. HSE06 gives these bands no gap.", "The bands have an overlap of 0.24 eV, against an overlap of 0.26 eV without spin–orbit coupling. A narrow gap or an overlap can change much with the method, and these results with it.", "The sums count the calculated bands' states within 1.2 eV of the band edges, with BoltzTraP2's limit on the Fermi function's argument (fd._FD_XMAX) set to 60. For the second set, our script finds the mean squared velocity at each energy in bins of 0.005 meV, on up to eight randomly shifted k-meshes.", "BoltzTraP2 interpolated the bands from 5,600 k-points that symmetry leaves distinct, and misses further points near the edges by about 1 meV. The crystal's lattice planes lie up to 12.1 Å apart, so each k-point near a band edge was put on a line of 16 across the zone, at right angles to those planes. As a check, the sums were repeated with lines of half as many, and with a Fourier series that is smoother from one line to the next, and on a coarser mesh of the interpolated bands, each time with other random shifts. That changes the given tables of Seebeck coefficients and conductivities by 5% or less, with a coefficient's size taken as at least 86 μV/K and at most 500. Any that it changes by over 5%, or doesn't give, is null, as is an axis's coefficient wherever its conductivity is. So is any mass or power factor that rests on one, or itself changes by over 10%, or whose best doping isn't settled.", "If the real crystal has a gap, even HSE06 may leave it too narrow or closed, since the structure was relaxed without one, which can move the bonds that set it.", "The undoped values hang on the overlap, and the coefficient above all on the assumption that electrons and holes have the same relaxation time. At 300 K the two sets disagree even in its sign, so the bands alone don't settle it.", "The values without an axis are for grains of all orientations side by side. In so low a symmetry the axes are the conductivity's principal ones, which are found anew at each doping and temperature. It can conduct under 5% as well along the third as it does at best, so the coefficient there is of little use, and a few carriers of the other sign can set it."]}, "run_times": {"this_property": ["r²SCAN single point (12 atoms, 36 k-points): 10 s on 4 vCPUs (AMD EPYC).", "r²SCAN single point (12 atoms, 288 k-points): 13 s on 16 vCPUs (AMD EPYC).", "r²SCAN single point with band energies, 3 runs (12 atoms, 150 k-points): from 15 s (bands at 30 k-points) to 23 s (bands at 48 k-points) on 16 vCPUs (AMD EPYC), summing to 58 s.", "r²SCAN+SOC single point with band energies, 29 runs (12 atoms, 160 k-points): from 55 s (bands at 36 k-points) to 5.4 min (bands at 218 k-points) on 16 vCPUs, summing to 89 min.", "BoltzTraP2, band interpolation and Boltzmann transport, 4 runs (12 atoms, 6 bands): from 2.2 min (2,808 irreducible k-points) to 5.6 min (5,600 irreducible k-points) on 16 vCPUs (AMD EPYC), summing to 17 min.", "Together these used 29 vCPU-hours."]}}